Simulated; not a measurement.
{"formula": "Ge3AsP2", "space_group": "C2/m", "property": "electronic permittivity and Born charges", "method": {"name": "HSE06 perturbation theory, with the ions held, on the structure from r²SCAN+rVV10", "program": "dft", "known_error": "In our tests of HSE06 on 19 crystals without moments, the electronic permittivity was typically 2% from the measured one, and at worst 35% too low."}, "notes": ["The indices and the reflectance, at normal incidence, hold well below the gap and above the vibrations, and the polarisability is by Clausius and Mossotti's relation. A single permittivity is a mean over directions, and the single index and the reflectance follow from the mean electronic permittivity. The principal indices are listed lowest first, and the birefringence is their spread.", "Tensors have x along a and y in the plane of a and b, and a Born tensor is that of the atom at its site's listed position, with a row for each direction of the field. An element's sites are numbered in the structure's order.", "The structure's stability wasn't tested in HSE06."], "caution": "Some of these results are doubtful; see the notes after them.", "structure": {"cell": {"a": 15.792, "b": 3.677, "c": 9.457, "beta": 103.54}, "sites": [["Ge", "4i", 0.0686, 0, 0.0932], ["Ge", "4i", 0.2584, 0, 0.7122], ["Ge", "4i", 0.3699, 0, 0.5701], ["As", "4i", 0.032, 0, 0.3353], ["P", "4i", 0.3371, 0, 0.3158], ["P", "4i", 0.346, 0, 0.9484]], "relaxed_in": "r²SCAN+rVV10", "starting_structure": "a calculated one, made by putting other elements into a structure from the Materials Project or the Crystallography Open Database and relaxing it with the learned potential PET-OMat"}, "values": {"electronic_permittivity": 10.8, "refractive_index": 3.29, "principal_refractive_indices": [3.102, 3.362, 3.395], "birefringence": 0.292, "reflectance_below_the_gap": 0.285, "electronic_polarisability_Å3_per_formula_unit": 24.4, "electronic_permittivity_tensor": [[10.2, 0, 0.8], [0, 11.5, 0], [0.8, 0, 10.8]], "born_charges_e": [{"site": "Ge1", "mean": 1.24, "tensor": [[0.67, 0, 0.51], [0, 1.57, 0], [0.76, 0, 1.48]]}, {"site": "Ge2", "mean": 1.32, "tensor": [[1.0, 0, 0.56], [0, 1.85, 0], [0.47, 0, 1.12]]}, {"site": "Ge3", "mean": 1.03, "tensor": [[0.34, 0, 0.29], [0, 1.55, 0], [0.34, 0, 1.19]]}, {"site": "As", "mean": -0.95, "tensor": [[-0.3, 0, -0.36], [0, -1.49, 0], [-0.31, 0, -1.05]]}, {"site": "P1", "mean": -1.18, "tensor": [[-0.67, 0, -0.6], [0, -1.85, 0], [-0.62, 0, -1.02]]}, {"site": "P2", "mean": -1.46, "tensor": [[-1.03, 0, -0.41], [0, -1.62, 0], [-0.65, 0, -1.71]]}]}, "ground_state": {"method": "r²SCAN+rVV10", "program": "dft", "energy_above_hull_meV_per_atom": 1, "magnetic_order": "none"}, "notes_on_the_results": {"notes": ["Those differ slightly, which adds to the error of any difference between the runs, and can by itself fail a check.", "The field's first k-mesh was too coarse, so HSE06's response is from a finer one.", "Light that passes straight through the layers has indices of 3.361 and 3.395, which differ by 0.033.", "Where the gap without exact exchange is narrow or closed, as it is here, HSE06's electronic permittivity can be far off.", "The remaining notes are on the crystal's structure and ground state.", "At its size, the gap in r²SCAN+rVV10 is typically 20 to 40% too narrow, by our tests, and can be under half the real one."]}, "run_times": {"this_property": ["HSE06 single point (12 atoms, 36 k-points): 22 s on 16 vCPUs (AMD EPYC).", "HSE06 DFPT permittivity and Born charges with their ground state (12 atoms, 36 k-points): 12 min on 32 vCPUs (AMD EPYC).", "r²SCAN DFPT permittivity and Born charges with their ground state (12 atoms, 36 k-points): 71 s on 16 vCPUs (AMD EPYC).", "r²SCAN DFPT permittivity and Born charges with their ground state (12 atoms, 108 k-points, 525-point k-mesh for the density and further k-points of its own for the field's response): 3.0 min on 16 vCPUs (AMD EPYC).", "HSE06 DFPT permittivity and Born charges with their ground state (12 atoms, 144 k-points, further k-points of its own for the field's response): 11 min on 32 vCPUs (AMD EPYC).", "Together these used 13 vCPU-hours."]}}